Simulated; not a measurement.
{"material": "amorphous Si₅₅K₃₀P₁₅ oxide", "nominal_atomic_percent": {"K": 11.43, "O": 61.9, "P": 5.71, "Si": 20.95}, "how_its_cells_were_made": "The learned potential PET-MAD-S 1.6 cooled 6 melts of about 101 atoms (starting temperature 3500 to 4400 K) at 78 to 98 K/ps, with its pressure corrected to DFT's, to 45% of their starting temperature, and then to 300 K in a few ps. VASP, in r²SCAN+rVV10 without spin, then relaxed each glass's atoms and volume at 0 K. Springs kept the hot anions from pairing. So fast a quench leaves more disorder than a real glass has, and the composition may really crystallise or unmix.", "cell": "Number 3 of 6. One cell's values scatter about the glass's.", "atoms_in_the_cell": {"K": 12, "O": 63, "P": 6, "Si": 21}, "structure": {"method": "A learned potential's quench, last relaxed in r²SCAN+rVV10 by our DFT code.", "cubic_cell_side_angstrom": 11.607, "positions_angstrom": {"K": [[1.29, 7.71, 0.21], [10.31, 2.07, 10.52], [7.37, 7.35, 7.38], [4.62, 8.18, 2.23], [5.43, 9.93, 11.42], [9.65, 7.48, 4.24], [4.68, 6.67, 10.48], [10.37, 5.25, 7.35], [1.61, 4.31, 10.85], [11.41, 3.78, 2.52], [1.47, 9.14, 5.31], [7.17, 5.39, 3.65]], "O": [[2.56, 8.37, 7.85], [9.43, 9.94, 5.29], [10.2, 9.74, 9.85], [2.36, 4.8, 3.43], [2.86, 1.2, 11.26], [6.38, 0.09, 8.21], [9.31, 5.7, 2.34], [8.98, 4.22, 0.14], [6.94, 4.83, 6.17], [3.09, 2.02, 4.96], [5.58, 4.85, 8.49], [0.25, 5.55, 4.6], [10.04, 0.81, 5.05], [6.93, 8.08, 4.63], [5.63, 10.42, 4.04], [2.04, 9.13, 2.57], [1.51, 11.3, 1.38], [4.38, 3.0, 9.99], [0.8, 0.07, 6.15], [11.27, 9.97, 7.58], [3.93, 10.65, 1.74], [2.56, 1.9, 2.27], [9.03, 6.94, 0.01], [6.32, 9.23, 8.92], [3.72, 5.72, 1.3], [2.29, 6.41, 9.46], [4.59, 6.13, 3.82], [0.68, 1.62, 4.04], [7.65, 1.93, 11.07], [4.65, 6.15, 6.5], [4.38, 8.46, 5.17], [9.44, 11.0, 0.42], [0.91, 6.62, 7.26], [2.49, 11.32, 3.7], [0.53, 2.12, 0.58], [2.13, 4.36, 5.84], [11.44, 2.54, 6.4], [8.15, 11.51, 9.82], [3.36, 9.2, 10.26], [6.71, 2.44, 8.84], [9.72, 7.77, 7.97], [8.81, 8.81, 1.74], [4.3, 10.33, 7.91], [4.79, 3.77, 2.96], [7.96, 9.13, 11.06], [11.27, 5.55, 0.46], [6.27, 9.89, 6.5], [0.48, 8.11, 9.25], [5.85, 1.35, 3.13], [5.45, 0.66, 10.47], [0.13, 0.99, 8.46], [7.81, 0.17, 4.44], [0.12, 3.61, 8.85], [7.06, 3.29, 1.69], [4.53, 3.5, 6.53], [6.51, 4.28, 10.82], [2.21, 2.4, 7.48], [4.88, 2.24, 0.83], [9.72, 10.99, 3.03], [7.28, 10.97, 2.02], [6.71, 7.57, 0.92], [2.46, 6.71, 5.05], [1.97, 10.82, 8.52]], "P": [[2.55, 10.51, 2.29], [1.57, 7.23, 8.44], [8.08, 8.0, 0.55], [1.7, 5.37, 4.75], [5.86, 10.27, 7.97], [9.24, 11.18, 4.54]], "Si": [[8.81, 10.47, 1.79], [10.71, 8.79, 8.59], [2.27, 1.34, 3.75], [8.95, 10.37, 10.58], [4.11, 6.86, 5.19], [3.07, 9.64, 8.8], [3.86, 5.1, 2.72], [6.89, 1.01, 9.68], [3.03, 3.03, 6.23], [0.6, 2.49, 7.89], [11.56, 1.26, 5.44], [0.64, 11.23, 7.75], [1.79, 1.27, 0.9], [4.36, 1.73, 11.02], [9.74, 5.57, 0.83], [5.53, 4.77, 6.83], [5.81, 3.63, 9.49], [5.63, 2.65, 2.16], [7.58, 3.41, 0.13], [5.9, 9.16, 5.07], [6.55, 11.54, 3.38]]}}, "density": {"method": "The volume that VASP's r²SCAN+rVV10 gave after the learned potential's quench.", "known_error": "It was 4% from the measured density (root mean square) in 45 oxide glasses and dense films.", "g_per_cm3": 2.39}, "thermal_conductivity": {"method": "Calculated by the harmonic theory of Allen and Feldman, in r²SCAN+rVV10 without spin, by our plane-wave PAW DFT code. That relaxed the cell's atoms again at its volume, to 0.003 eV/Å, and found its force constants by perturbation theory, at 500 eV and Γ. They were interpolated to 4×4×4 wavevectors, with the long-ranged forces of the Born charges. A mode's diffusivity sums its couplings to the others by the heat flux, and we gave that sum's delta function a Gaussian's standard deviation of 1.3 meV, which is four spacings of the lower half of the modes. The modes have Bose–Einstein statistics, and the structure is frozen at every temperature. Anharmonicity, the long free paths of sound waves, any electrons' heat and a film's interfaces are left out.", "known_error": "It usually reads low, and it failed its check on films. For about 55 bulk oxide glasses at room temperature, it gave a median 0.8 of the measured value, and 0.65 to 1.1 for eight in ten. About a quarter of those were measured as diffusivities, which we multiplied by our own heat capacities. For 19 oxide and nitride films the median was 0.8 too, but that range was 0.5 to 1.6, and it predicted the changes between one laboratory's films no better than assuming none. In–Zn and In–Ga–Zn oxides read 0.45 to 0.75, and no oxide of Hf or Zr could be checked. Other temperatures are nearly unchecked, and the cold values can be much lower still, as Si₃N₄'s was at 100 K.", "at_300_k_w_per_m_k": 0.572, "along_x_y_and_z_at_300_k_w_per_m_k": [0.476, 0.614, 0.625], "by_temperature_w_per_m_k": {"100 K": 0.332, "150 K": 0.425, "200 K": 0.489, "250 K": 0.536, "300 K": 0.572, "400 K": 0.623, "500 K": 0.656, "600 K": 0.679}}, "dielectric_response": {"method": "Perturbation theory in r²SCAN+rVV10 by our DFT code, on a shifted 2×2×2 mesh, with the ions' part from the harmonic modes at Γ. One soft mode can dominate that part in a cell.", "known_error": "These weren't themselves checked against measurements. In 356 oxide cells both constants were a median 2% above those of a method in VASP, whose static constant erred by about 25% against measured oxides. That one was 1.6 to 1.8 times too high for five of nine films with much La or Zr, and only 0.4 to 0.6 of the four highest measured constants, those of Nb₂O₅, SrTa₂O₆, LaLuO₃ and a bismuth borate.", "electronic_dielectric_constant": 2.23, "static_dielectric_constant": 5.39, "mean_born_charges_e": {"K": 1.18, "O": -1.57, "P": 3.27, "Si": 3.09}}, "run_times": ["r²SCAN+rVV10 relaxation, perturbation theory with a field and Allen–Feldman sums in our DFT code (102 atoms): 447 s on 16 vCPUs (AMD EPYC)."]}